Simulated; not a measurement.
{"formula": "Ag2ZnSiO4", "space_group": "Pc", "property": "Pockels effect", "method": {"name": "r²SCAN perturbation theory for χ⁽²⁾, the Raman tensors, the Born charges and the vibrations at Γ, in a clamped cell at 0 K and at low optical frequency", "program": "The DFT code, with our own scripts for combining those by Veithen, Gonze and Ghosez's formula", "known_error": "In our tests on three crystals whose gaps in r²SCAN are under 1.5 eV, CdSe's r was 0.9 times the measured one, GaAs's 1.4 times, and CuCl's had the wrong sign."}, "notes": ["r is in Voigt's notation, with x along a, y along b and z normal to both. Symmetry gives the entries that aren't listed, and all change sign in the inverted crystal.", "Each largest value is over all polarisations of the light and directions of the field. The field's sense, which isn't given, is the one that makes r positive, and its parts' signs follow that.", "A field E changes the refractive index n by −n³rE/2.", "The electrons' and the ions' parts are given for the six largest entries only.", "r²SCAN can make the gap of an oxide of Zn far too narrow and the electrons' response too large, as in our tests it made ZnO's d₃₃ three times what Zu et al. (arXiv:2304.14532) measured.", "The remaining notes are on the crystal's structure and ground state.", "r²SCAN puts Cu's and Ag's filled d levels too high, so such a compound's gap is typically 0.8 to 1.5 eV too narrow, and can close."], "structure": {"cell": {"a": 5.468, "b": 5.454, "c": 8.779, "beta": 127.53}, "sites": [["Ag", "2a", 0, 0.1992, 0], ["Ag", "2a", 0.2194, 0.2986, 0.7348], ["Zn", "2a", 0.4805, 0.1912, 0.4919], ["Si", "2a", 0.7337, 0.3117, 0.2436], ["O", "2a", 0.0643, 0.2892, 0.2812], ["O", "2a", 0.4735, 0.154, 0.0509], ["O", "2a", 0.6248, 0.4012, 0.7109], ["O", "2a", 0.7683, 0.2069, 0.4305]], "relaxed_in": "r²SCAN", "starting_structure": "a measured one from the Crystallography Open Database"}, "values": {"largest_r_pm_per_V": 5.83, "largest_n3r_pm_per_V": 47.9, "largest_n3r_over_the_permittivity_along_the_field_pm_per_V": 4.96, "of_the_largest_r": {"light_polarised": "along a", "field": "at θ = 85° from z and φ = 180° from x", "electrons_part_pm_per_V": 5.34, "ions_part_pm_per_V": 0.48, "clamped_permittivity_along_the_field": 9.66, "vibrations_that_give_most": [{"frequency_cm-1": 110, "part_pm_per_V": 0.29, "kinetic_energy": "41% on Zn, 30% on Ag and 19% on O"}, {"frequency_cm-1": 895, "part_pm_per_V": 0.11, "kinetic_energy": "62% on O and 37% on Si"}, {"frequency_cm-1": 224, "part_pm_per_V": 0.1, "kinetic_energy": "68% on O, 13% on Ag and 11% on Zn"}]}, "r_pm_per_V": {"r11": 5.8, "r31": -2.55, "r53": -1.83, "r33": -0.58, "r23": -0.51, "r13": -0.49, "r51": -0.44, "r62": -0.42, "r42": -0.38, "r21": -0.17}, "electrons_parts_pm_per_V": {"r11": 5.32, "r31": -1.53, "r53": -1.52, "r33": -0.46, "r23": -0.37, "r13": -0.38}, "ions_parts_pm_per_V": {"r11": 0.47, "r31": -1.02, "r53": -0.31, "r33": -0.12, "r23": -0.14, "r13": -0.11}, "refractive_indices_for_light_polarised": {"along b": 2.001, "at θ = 20° from z and φ = 180° from x": 2.013, "at θ = 70° from z and φ = 0° from x": 2.019}}, "ground_state": {"method": "r²SCAN", "program": "dft", "energy_above_hull_meV_per_atom": 15, "magnetic_order": "none"}, "notes_on_the_results": {"notes": ["The electrons' response keeps r²SCAN's own gap, which is about 1.1 eV on its k-mesh, though a mesh can miss the band edges. The cell is clamped, as above its acoustic resonances, so the part that a piezoelectric strain adds is left out.", "The product n³r is largest for about the same light and field as r.", "The ratio of n³r to the clamped permittivity along the field is largest for about the same light and field as r."]}, "run_times": {"this_property": ["r²SCAN DFPT Raman tensors and χ⁽²⁾ with their ground state (16 atoms, 75 k-points, 480-point k-mesh for the field's response in a reduced basis): 24 min on 16 vCPUs (AMD EPYC).", "r²SCAN DFPT Γ-point phonons, permittivity and Born charges with their ground state (16 atoms, 120 k-points, 480-point k-mesh for the field's response in a reduced basis): 34 min on 16 vCPUs (AMD EPYC).", "Together these used 15 vCPU-hours."]}}